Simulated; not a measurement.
{"formula": "Ga2SbP", "space_group": "I-42d", "property": "dielectric response", "method": {"name": "r²SCAN perturbation theory, at 0 K", "program": "dft", "known_error": "In our tests against measurements, in r²SCAN, electronic permittivities of main-group and closed-shell compounds were typically 4% too high (65 crystals), and static ones under 20 were 4% off (85, mostly measured at room temperature)."}, "notes": ["In our tests on crystals that have gaps under 1.5 eV and no Pb or Bi, the electronic permittivity was up to 40% off.", "The indices and the reflectance, at normal incidence, hold well below the gap and above the vibrations, and the polarisability is by Clausius and Mossotti's relation. A single permittivity is a mean over directions, and the single index and the reflectance follow from the mean electronic permittivity. The principal indices are listed lowest first, and the birefringence is their spread.", "Tensors have x along a and y in the plane of a and b, and a Born tensor is that of the atom at its site's listed position, with a row for each direction of the field.", "The listed frequencies are harmonic, at Γ and transverse, with each degenerate set given once. Stability away from Γ wasn't calculated.", "The static permittivity is for a cell that keeps its shape, so it leaves out any part from a piezoelectric strain.", "The values leave out spin–orbit coupling.", "The remaining notes are on the crystal's structure and ground state.", "The gap in r²SCAN is typically 20 to 30% too narrow, by our tests.", "With spin–orbit coupling a gap in r²SCAN is usually too narrow, so it needn't be nearer the real one than the gap without."], "caution": "Some of these results are doubtful; see the notes after them.", "values": {"static_permittivity": 14.0, "electronic_permittivity": 12.2, "ionic_permittivity": 1.78, "refractive_index": 3.5, "principal_refractive_indices": [3.494, 3.499, 3.499], "birefringence": 0.005, "reflectance_below_the_gap": 0.308, "electronic_polarisability_Å3_per_formula_unit": 18.2, "static_permittivity_tensor": [[14.0, 0, 0], [0, 14.0, 0], [0, 0, 14.0]], "electronic_permittivity_tensor": [[12.2, 0, 0], [0, 12.2, 0], [0, 0, 12.2]], "born_charges_e": [{"site": "Ga", "mean": 1.97, "tensor": [[2.01, 0, 0], [0, 1.99, -0.1], [0, 0.01, 1.91]]}, {"site": "Sb", "mean": -1.38, "tensor": [[-1.51, -0.13, 0], [0.13, -1.51, 0], [0, 0, -1.12]]}, {"site": "P", "mean": -2.56, "tensor": [[-2.5, 0.04, 0], [-0.04, -2.5, 0], [0, 0, -2.7]]}], "infrared_active_frequencies_cm-1": [75, 109, 112, 193, 218, 220, 322, 348, 355], "permittivity_that_each_adds": [0.01, 0.01, 0.03, 0.08, 0.21, 0.15, 0.41, 0.43, 0.46], "other_optical_frequencies_cm-1": [104, 194, 196, 204, 228, 341], "highest_polar_longitudinal_frequency_cm-1": 368}, "structure": {"cell": {"a": 5.795, "c": 11.494}, "sites": [["Ga", "8d", 0.2872, 0.25, 0.125], ["Sb", "4a", 0, 0, 0], ["P", "4b", 0, 0, 0.5]], "relaxed_in": "r²SCAN", "starting_structure": "a calculated one from the Alexandria database"}, "ground_state": {"method": "r²SCAN", "program": "dft", "energy_above_hull_meV_per_atom": 37, "magnetic_order": "none"}, "notes_on_the_results": {"notes": ["The k-mesh may be coarse for the vibrations. It wasn't refined further, since a small error in their forces would change the static permittivity by under 4%.", "The least direct gap is only 1.23 eV in r²SCAN, whose gaps are usually too narrow, so the electronic permittivity and the figures that follow from it may be too large. In our tests r²SCAN's ε∞ was 7% above measurement in GaAs, but 29% in Cu₂O, whose band edge has d states.", "Of the 1.78 that the ions add to the mean permittivity, 0.46 comes from the vibration at 355 cm⁻¹ (kinetic energy 79% P and 21% Ga), 0.43 from that at 348 cm⁻¹ (75% P and 25% Ga) and 0.41 from that at 322 cm⁻¹ (83% P and 17% Ga). The lowest vibration that adds 0.1 or more is at 218 cm⁻¹ (52% Ga and 47% Sb), and adds 0.21. The polar vibrations' mean frequency, weighted by what each adds and taken over inverse squares, is 289 cm⁻¹. That leaves out those under 193 cm⁻¹, which together add only 0.05.", "The lowest optical vibration's kinetic energy is 49% Ga and 48% Sb, and the highest one's 79% P and 21% Ga."]}, "run_times": {"this_property": ["r²SCAN DFPT Γ-point phonons, permittivity and Born charges with their ground state (8 atoms, 147 k-points, 9×9×9 k-mesh for the density and further k-points of its own for the field's response): 66 s on 16 vCPUs (AMD EPYC)."]}}